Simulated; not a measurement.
{"material": "amorphous CaO on 4H-SiC", "family": "amorphous insulators on GaN and silicon carbide", "design": {"channel": "4H-SiC", "host": "Ca", "guest": null, "share": 0.2, "nitrogen": 0}, "what": "band alignment of amorphous CaO on 4H-SiC(0001)", "method": "The line-up is the mean of 3 stacks in r²SCAN, and the insulator's edges are the median of 4 vibrating cells in dielectric-dependent PBE0. All were quenched with the learned potential PET-MAD. The channel's edges are HSE06's, with spin–orbit coupling. The code is our DFT code, but for the channel's lattice and spin–orbit shift and the permittivity, which are VASP's. The interfaces are abrupt, with no interlayer. A stack has a gap if r²SCAN gives it over 0.3 eV at its one k-point. The others are averaged in, and the barriers are unsound if they are the majority. VASP is version 6.6.1, in our patched build r9 for the channel, and our patched build r10 for the permittivity. Stacks and cells of the glass are tested by their structures, with limits of our own, and those that fail are left out of the means. A stack fails if no chain of bonds leads through its insulator, if it holds a molecule of N₂, or if it partly crystallised. A cell of the glass fails for either of the last two reasons, and also counts as partly crystallised if neighbouring cations' bond-order vectors q₆ overlap by over 0.5 on average. One with a bond between two anions is also run in r²SCAN on 2×2×2 k-points, and fails unless it has a gap of at least 0.5 eV there. Any that fail several tests are counted under only one. The method's own check against measurements was made without these tests. PET-MAD gives forces in two ways, as the gradient of its energy and by a quicker direct prediction, which needn't agree with it. The glass alone was quenched with the gradient. The stacks, and the glasses in the method's own check against measurements, were quenched with the direct forces. On average, the middles of the stacks' films are 61% as dense as the glass. The optical permittivity is from r²SCAN in VASP.", "check_against_measurements": {"summary": "Barriers for holes were compared with 18 photoemission values from three groups, mostly of simple oxides on GaN. A change of insulator within one group's values was 0.63 eV off, against 1.03 eV for predicting no change, but among the metal oxides alone it was hardly better than predicting no change. Barriers for electrons failed the same check (1.6 eV off, no better than no change), and oxynitrides, the interface's own dipole and the other properties are unchecked.", "properties": {"barrier for holes": {"bar": "missed, with an error in a change of 0.63 eV, where 0.5 was allowed and predicting no change gives 1.03", "least_change_taken_as_resolved": "0.65 eV"}}, "failed": {"barrier for electrons": "an error in a change of 1.63 eV, against a bar of 0.50 and 1.60 for predicting no change"}}, "known_limit": "Against 12 measured cases on GaN and SiC, ten of this method's conduction edges were within about 0.8 eV, as often high as low. MgO's was about 3 eV too low, and that of an oxide of Al and Ti 1.5 eV too high. So a change in the barrier for electrons between insulators was no better than predicting none.", "caveats": ["By our own rule, a cell is partly crystallised if its cations' strongest Bragg peak is over half a perfect crystal's. Glassy ones have 0.15 to 0.4 of it, and some lie between.", "The hybrid's gaps of these glasses can miss those of real films by about 2 eV either way. Silica's is 9.9 eV against a measured 8.9 (Afanas'ev and Stesmans, 2000), and MgO's barriers on GaN are 2.3 eV for holes and 0.1 for electrons, against a measured 1.2 and 2.8 (Supardan and colleagues, 2019)."], "percent_of_stacks_with_a_gap": null, "channel_gap_ev": 3.137, "values": {"electron_barrier_ev": null, "hole_barrier_ev": null, "insulator_gap_ev": 4.99, "density_g_cm3": 2.974, "optical_permittivity": 3.377}, "standard_errors_of_sampling": {"electron_barrier_ev": null, "hole_barrier_ev": null, "insulator_gap_ev": 0.072, "density_g_cm3": 0.023, "optical_permittivity": 0.011}, "tests_of_the_structures": {"stacks": {"calculated": 10, "passed": 3, "split_apart": 5, "partly_crystallised": 2}, "cells_of_the_glass": {"calculated": 6, "passed": 4, "partly_crystallised": 2}}, "definitions": "The barrier for holes is the channel's valence edge less the insulator's, and that for electrons is the insulator's conduction edge less the channel's. By our own rule, the glass's valence edge passes over one filled level for every 20 anions, which in oxides usually puts it 0.2 to 0.7 eV under the highest, and with nitrogen can put it further. Its conduction edge passes over up to as many empty levels that are spread over fewer than ten atoms.", "notes_on_the_results": {"why_null": "Most of this design's stacks have no gap, so charge can cross their interfaces and pin the line-up. The mean barriers are left null, as are those of each stack with no gap. Values of percent_of_stacks_with_a_gap, electron_barrier_ev and hole_barrier_ev that aren't known to be sound are left out."}, "run_times": ["r²SCAN and HSE06 on the channel's crystal in our DFT code (8 atoms): 8 s on 16 vCPUs (Intel Xeon).", "melt and quench of the insulator on the channel with PET-MAD, 10 runs (284 atoms): 600 to 3,701 s each on 16 vCPUs (AMD EPYC, Intel Xeon).", "r²SCAN relaxation of the stack in our DFT code, 10 runs (380 atoms): 339 to 918 s each on 16 vCPUs (AMD EPYC, Intel Xeon).", "melt, quench and vibrations of the glass with PET-MAD, on its energy's gradient, 6 runs (112 atoms): 2,857 to 2,943 s each on 4 vCPUs (AMD EPYC).", "r²SCAN relaxation of the glass in our DFT code, 6 runs (112 atoms): 102 to 581 s each on 16 vCPUs (AMD EPYC, Intel Xeon).", "levels of the glass in our DFT code, once with HSE06 and twice with dielectric-dependent PBE0, 6 runs (112 atoms): 280 to 497 s each on 16 vCPUs (AMD EPYC)."]}